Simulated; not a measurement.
{"formula": "K2IrF6", "space_group": "P-3m1", "property": "lattice thermal conductivity", "of": {"temperature_K": 300}, "method": {"name": "the phonons' Boltzmann equation with three-phonon, four-phonon and isotope scattering but none by spins, and wave-like tunnelling between branches, on forces from r²SCAN", "program": "The DFT code, phono3py 4.13 and FourPhonon 1.3, with our own scripts for the force constants", "known_error": "Our test against measurement left out runs that failed such a check."}, "notes": ["Wavevectors q are in the reciprocal axes of the conventional cell.", "The values leave out spin–orbit coupling.", "The remaining notes are on the crystal's structure and ground state.", "With spin–orbit coupling a gap in r²SCAN is usually too narrow, so it needn't be nearer the real one than the gap without.", "The magnetic orders were compared without spin–orbit coupling, which is strong on Ir, and can change which is lowest.", "r²SCAN can choose the wrong magnetic order, or give one to a crystal that really has none."], "caution": "Some of these results are doubtful; see the notes after them.", "structure": {"cell": {"a": 5.766, "c": 4.583}, "sites": [["K", "2d", "1/3", "2/3", 0.2863], ["Ir", "1a", 0, 0, 0], ["F", "6i", 0.1637, 0.8363, 0.7693]], "relaxed_in": "r²SCAN", "starting_structure": "a measured one from the Crystallography Open Database"}, "values": {"conductivity_W_per_m_K": null}, "ground_state": {"method": "r²SCAN", "program": "dft", "energy_above_hull_meV_per_atom": 0, "magnetic_order": "antiferromagnetic"}, "notes_on_the_results": {"notes": ["The conductivity isn't settled, since the fitted force constants miss the cubic forces by 30.9%, where the limit is 25%. That is a failure of the fit, which in a magnet or a metal can come of the electrons changing their state as the atoms move.", "The solution itself came to 0.99 W/(m K), as a mean over directions. That and the figures below may be far off, and count as no values. The force constants were fitted to the forces in 52 randomly displaced supercells, with Born charges found by perturbation theory with PBEsol+U, on the crystal as relaxed in that, with a U of 2.5 eV on Ir.", "By direction, the solution came to 1.03 W/(m K) in the plane of a and b, and 0.91 along c.", "The forces are those of the antiferromagnetic state that was calculated, at 0 K. Its spins then have less symmetry than the crystal, so the fit averages the force constants over their domains, and misses the harmonic forces by 5.7%. Heat that the spins carry is left out, and so is their scattering of phonons. That scattering would lower the lattice's part, above all where the spins are disordered. In our test at 300 K, MnF₂, MnO and MnTe, and NiO and Fe₂O₃ with a U, came out at 0.7 to 1.4 times their measured conductivities, but Cr₂O₃ at 3.4 times.", "The heat capacity is 2.47 MJ/(m³ K). In displacements as large as classical thermal motion's, the cubic forces are 21% of the harmonic ones. The strongest bonds set that figure, which says little of a loosely held atom. Over all the modes, most of which carry little heat, the phonons' widths are on average 7.8% of their frequencies. Four-phonon collisions make 18% of the scattering of those that carry the heat.", "Half of the heat is carried by phonons below 47 cm⁻¹, and nine tenths below 279, in a spectrum that reaches 607 and whose widest gap runs from 284 to 381. Half is carried by free paths of over 4.9 nm, in modes that hold 2.0% of the heat capacity. Half is carried by phonons that are faster than 1.7 km/s, and half by those that live longer than 2.9 ps. These medians follow whichever modes still carry the heat, so more scattering can raise them.", "By frequency, in steps of 100 cm⁻¹ from zero, the shares of the heat are 79, 6, 5, 0, 4 and 5%. By branch, counted from the lowest at each wavevector, the first 6 carry 16, 26, 34, 2, 1 and 1%, and the other 21 together 21%.", "These are the 8 modes with the largest shares of the heat on this mesh of 1,053 wavevectors, each with its number of equivalent wavevectors, its frequency, speed and lifetime, and their joint share: branch 3 at q = (1/9, 0, 0), ×6, 26 cm⁻¹, 3.5 km/s, 11 ps, 6.1%; branch 3 at q = (0, 1/9, 1/13), ×6, 32 cm⁻¹, 3.2 km/s, 6.8 ps, 2.8%; branch 3 at q = (1/9, 0, 1/13), ×6, 31 cm⁻¹, 3.2 km/s, 6.4 ps, 2.5%; branch 3 at q = (1/9, 1/9, 1/13), ×12, 47 cm⁻¹, 3.0 km/s, 4.4 ps, 2.4%; branch 3 at q = (1/9, 1/9, 0), ×6, 45 cm⁻¹, 3.2 km/s, 5.9 ps, 2.0%; branch 1 at q = (1/9, 0, 0), ×6, 13 cm⁻¹, 1.8 km/s, 11 ps, 1.6%; branch 3 at q = (2/9, 0, 0), ×6, 51 cm⁻¹, 3.1 km/s, 5.5 ps, 1.6%; branch 3 at q = (2/9, 1/9, 0), ×12, 65 cm⁻¹, 2.5 km/s, 4.1 ps, 1.4%. The modes nearest Γ also stand for the longer waves that the mesh misses, so their shares, and those of the lowest frequencies, depend on the mesh. The four-phonon rates are sampled at random, so the lifetime and share of a mode that is scattered mostly that way can be far off.", "It would be 21% higher without four-phonon scattering, the same with one isotope of each element, and the same by relaxation times, which treat every collision as resisting the flow. Tunnelling between modes gives 25% of it, or 0.24 W/(m K), which is left out of the shares of the heat above. Our own correction for the longest sound waves, which phono3py's mesh samples poorly, gives 7% of the conductivity. In grains of 100 nm, whose walls scatter every phonon, it is 0.92 W/(m K), or 93% as much. That includes 0.24 W/(m K) of tunnelling, which was calculated again with the walls' scattering added to the modes' widths. Of the heat in those grains, tunnelling aside, half is carried below 51 cm⁻¹ and nine tenths below 404, and the lowest three branches carry 73%. With tunnelling, the conductivity within such a grain is 0.95 W/(m K) along a, 0.95 along b and 0.86 along c. Tunnelling isn't calculated again for the mean values without four-phonon scattering and with one isotope of each element, but is held at 0.24 W/(m K).", "By the fitted force constants, the lowest optical mode at Γ is 62 cm⁻¹, moving the atoms mostly perpendicular to c, with 100% of its kinetic energy on F; and the lowest mode of the waves that double the cell, at M, is 38 cm⁻¹, moving the atoms mostly along c, with 62% of its kinetic energy on Ir and 35% on F. Under 40 cm⁻¹ the fit can be off by tens of cm⁻¹, and can hide a weak instability. A mode can be low because its atoms are heavy, so these shares needn't show which atom is held most loosely.", "At 300 K its phonons are strongly damped. Heat then also shifts their frequencies, which is left out, and can change the value by a third or more.", "A separate calculation of its harmonic spectrum, by frozen waves, found no imaginary mode at its own wavevectors.", "The remaining notes are on the crystal's structure and ground state.", "Learned potentials relaxed some other structures of this formula and put them higher, and DFT didn't calculate them, so one may still be lower.", "Without a U, the gap in r²SCAN of a compound with moments on an open d shell can be several times too narrow.", "Spin–orbit coupling takes the ground state's largest spin moment from 0.52 to 0.26 μB."]}, "run_times": {"this_property": ["Drawing of randomly displaced supercells: 1 s on 4 vCPUs (AMD EPYC).", "r²SCAN single point, 56 runs (spin-polarised): from 22 s (54 atoms, 6 k-points) to 3.2 min (90 atoms, 18 k-points) on 16 vCPUs, summing to 73 min.", "PBEsol+U single point, 4 runs (18 atoms, spin-polarised): from 9 s (24 k-points, light settings) to 16 s (45 k-points) on 4 vCPUs (AMD EPYC), summing to 50 s.", "PBEsol+U single point (18 atoms, 160 k-points, spin-polarised): 12 s on 16 vCPUs (AMD EPYC).", "PBEsol+U search for the lowest filling of the orbitals, 2 runs (18 atoms, 16 k-points, spin-polarised, light settings): 7 to 57 s each on 4 vCPUs (AMD EPYC).", "PBEsol+U relaxation (18 atoms, 45 k-points, spin-polarised, 6 steps): 14 s on 16 vCPUs (Intel Xeon).", "PBEsol+U single point with band energies, 2 runs (18 atoms, 160 k-points, spin-polarised): 14 s (bands at 27 k-points) and 22 s (bands at 83 k-points) on 16 vCPUs (AMD EPYC).", "PBEsol+U DFPT permittivity and Born charges with their ground state (18 atoms, 96 k-points, further k-points of its own for the field's response, spin-polarised): 60 s on 16 vCPUs (AMD EPYC).", "phono3py and FourPhonon, phonon Boltzmann transport with three-phonon scattering and randomly sampled four-phonon processes, after a fit of force constants to given forces (9 atoms, 1,053 three-phonon q-points): 3.7 min on 16 vCPUs (AMD EPYC).", "Together these used 21 vCPU-hours."]}}